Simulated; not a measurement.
{"formula": "Ti6CSb2", "space_group": "I4/mmm", "property": "relaxed structure and formation energy", "method": {"name": "r²SCAN", "program": "dft", "known_error": "On compounds other than oxides and halides in our tests, it missed measured formation enthalpies by 0.06 eV per atom and volumes by 1.6% on average. Its competing phases and elements may have used any of our builds. Put on one zero, their energies agreed within 0.13 meV per atom in nine of ten, but about one magnetic run in fifty ended in another state."}, "notes": ["A learned potential took the relaxation's first steps, and DFT finished it. No distortion of lower symmetry was looked for, except any that an order of spins or orbitals brings, so the crystal may be unstable against one.", "The values with spin–orbit coupling rest on a further run, with no atom moved and the spins started along c. All the others leave it out.", "The hull is built from a list of measured and predicted phases of these elements, in the same method. Most of those were relaxed by a learned potential and then loosely by DFT, which in a few left the potential's cell as it was.", "In our tests the cohesive energies of 22 transition metals missed by 0.4 eV per atom on average, and a compound carries its elements' errors in proportion.", "The states at the Fermi level are averaged over about 0.1 eV.", "A label such as Ti1 counts that element's sites, in the structure's order.", "The formation energy is relative to ω-Ti (lower in r²SCAN than its usual form), graphite and rhombohedral Sb.", "Our list of phases has no other structure of this formula, so none was compared."], "caution": "Some of these results are doubtful; see the notes after them.", "values": {"formation_energy_eV_per_atom": -0.554, "energy_above_hull_meV_per_atom": 74, "cohesive_energy_eV_per_atom": 5.09, "band_gap_eV": 0.0, "states_at_fermi_level_per_eV_per_atom": 0.64, "unenhanced_sommerfeld_coefficient_mJ_per_K2_per_mol_of_atoms": 1.5, "density_g_per_cm3": 6.16, "volume_Å3_per_atom": 16.25, "magnetic_order": "antiferromagnetic", "kind_of_order_is_decided_in_this_method": true, "net_moment_μB_per_formula_unit": 0.0, "formation_energy_with_spin_orbit_eV_per_atom": -0.552, "band_gap_with_spin_orbit_eV": 0.0, "states_at_fermi_level_with_spin_orbit_per_eV_per_atom": 0.64, "dimensions_of_bonding": 3, "is_polar": false, "nearest_neighbours_Å": {"Ti–C": 2.13, "Ti–Sb": 2.9}, "neighbours": {"Ti1": "1 C at 2.13 Å, 4 Sb at 2.90 Å and 8 Ti (4 at 2.96 and 4 at 3.02 Å)", "Ti2": "1 C at 2.13 Å, 8 Ti at 2.79 to 3.02 Å and 4 Sb at 2.99 Å", "C": "6 Ti at 2.13 Å [CTi₆ octahedron]", "Sb": "12 Ti (4 at 2.90 and 8 at 2.99 Å) [cuboctahedron]"}, "lowest_mixture_of_other_formulas": [{"formula": "Ti3CSb", "space_group": "Cmcm", "share_of_atoms": 0.556, "formation_energy_eV_per_atom": -0.776, "structure_is_from": "Alexandria"}, {"formula": "Ti3Sb", "space_group": "Pm-3n", "share_of_atoms": 0.444, "formation_energy_eV_per_atom": -0.444, "structure_is_from": "the Materials Project"}], "energy_above_that_mixture_meV_per_atom": 74}, "structure": {"cell": {"a": 5.805, "c": 8.679}, "sites": [["Ti", "4e", 0, 0, 0.246], ["Ti", "8h", 0.2596, 0.2596, 0], ["C", "2a", 0, 0, 0], ["Sb", "4d", 0, 0.5, 0.25]], "relaxed_in": "r²SCAN", "before_relaxation": {"source": "a calculated one from the Alexandria database", "space_group": "I4/mmm", "cell": {"a": 5.888, "c": 8.471}, "sites": [["Ti", "4e", 0, 0, 0.2527], ["Ti", "8h", 0.256, 0.256, 0], ["C", "2a", 0, 0, 0], ["Sb", "4d", 0, 0.5, 0.25]]}}, "notes_on_the_results": {"notes": ["DFT often gives a metal weak moments that the real one lacks, so this one's may not be real.", "In its magnetic order, a distortion strains the crystal by up to 3.0% and shifts atoms by up to 0.06 Å, which is averaged out in the structure that is given."]}, "run_times": {"relaxation_and_ground_state": ["The learned potential PET-MAD, first guess at the structure, which DFT may not use (9 atoms): 11 s on 4 vCPUs (AMD EPYC).", "r²SCAN single point, 8 runs: from 8 s (9 atoms, 6×6×6 k-mesh, light settings) to 37 s (18 atoms, 108 k-points, spin-polarised, light settings) on 4 vCPUs (AMD EPYC), summing to 2.9 min.", "r²SCAN single point, 9 runs (18 atoms, spin-polarised): from 10 s to 22 s (both of those: 108 k-points, light settings) on 16 vCPUs (AMD EPYC), summing to 2.3 min.", "r²SCAN relaxation, 4 runs (spin-polarised): from 12 s (9 atoms, 600 k-points, 2 steps) to 38 s (18 atoms, 150 k-points, 11 steps) on 16 vCPUs (AMD EPYC), summing to 85 s.", "r²SCAN single point with band energies (18 atoms, 300 k-points, bands at 160 k-points, spin-polarised): 51 s on 16 vCPUs (AMD EPYC).", "r²SCAN single point with density of states (18 atoms, 64 k-points, 512-point k-mesh for the density of states, spin-polarised): 32 s on 16 vCPUs (AMD EPYC).", "r²SCAN+SOC single point with density of states (18 atoms, 64 k-points, 512-point k-mesh for the density of states): 78 s on 16 vCPUs (AMD EPYC).", "Together these used 1.9 vCPU-hours."]}}